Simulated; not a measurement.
{"formula": "Tl3SbBr6", "space_group": "P4_2/m", "property": "band gap", "method": {"name": "HSE06, without phonons or spin–orbit coupling, but for the values that name the coupling", "program": "dft", "known_error": "In our tests on ten halides of Tl or Pb, HSE06 without spin–orbit coupling missed the measured gap by 0.3 eV on average, either way."}, "notes": ["The change that spin–orbit coupling makes to the gap is from HSE06 made self-consistent with it.", "In our tests on five halides of Tl or Pb, HSE06's gap with the coupling was 0.4 to 1.0 eV narrower than the measured one."], "caution": "The crystal's structure or ground state is in some doubt; see the notes after the results.", "values": {"band_gap_eV": 2.63, "gap_type": "indirect", "valence_top_at": "X", "conduction_bottom_at": "Γ", "least_direct_gap_eV": 2.85, "least_direct_gap_at": "X", "band_gap_with_spin_orbit_eV": 2.3, "least_direct_gap_with_spin_orbit_eV": 2.48}, "structure": {"cell": {"a": 9.213, "c": 7.619}, "sites": [["Tl", "2a", 0, 0, 0], ["Tl", "4j", 0.4121, 0.2313, 0], ["Sb", "2c", 0, 0.5, 0], ["Br", "4j", 0.2973, 0.5664, 0], ["Br", "8k", 0.0659, 0.2943, 0.2569]], "relaxed_in": "r²SCAN+rVV10", "starting_structure": "a guess, made by putting other elements into another crystal's structure, and relaxing or resizing it with learned potentials"}, "ground_state": {"method": "r²SCAN+rVV10", "program": "dft", "energy_above_hull_meV_per_atom": 1, "band_gap_eV": 2.29, "band_gap_with_spin_orbit_eV": 1.95, "magnetic_order": "none"}, "notes_on_the_results": {"notes": ["The remaining notes are on the crystal's structure and ground state.", "Learned potentials relaxed some other structures of this formula and put them higher, and DFT didn't calculate them, so one may still be lower."]}, "run_times": {"this_property": ["HSE06 single point with band energies (20 atoms, 3×3×3 k-mesh, bands at 6 k-points): 1.9 min on 32 vCPUs (AMD EPYC).", "HSE06 single point with band energies (20 atoms, 8 k-points, bands at 1 k-point): 2.0 min on 16 vCPUs (AMD EPYC).", "HSE06+SOC single point with band energies (20 atoms, 8 k-points, bands at 1 k-point): 10 min on 32 vCPUs (AMD EPYC).", "Together these used 7.1 vCPU-hours."]}}